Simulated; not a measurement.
{"formula": "Cu2HfSeS2", "space_group": "C2/m", "property": "band gap", "method": {"name": "HSE06, without phonons or spin–orbit coupling, but for the values that name the coupling", "program": "dft", "known_error": "In our tests on nine compounds of Cu with an early transition metal, HSE06 was usually too wide, by 0.3 eV on average, and in two such oxides of Ag it was within 0.25."}, "notes": ["HSE06's band edges were sought on its k-mesh, at points where the ground state's bands lie at or near their edges, and where its own levels pointed to a narrower gap. So a place that symmetry doesn't fix is usually taken from those bands, and is only rough.", "The change that spin–orbit coupling makes to the gap is from HSE06 made self-consistent with it.", "Coordinates of k are in the reciprocal axes of the conventional cell."], "values": {"band_gap_eV": 1.52, "gap_type": "indirect", "valence_top_at": "Γ", "conduction_bottom_at": "zone-boundary point k = (0, 0, 0.5)", "least_direct_gap_eV": 1.8, "least_direct_gap_at": "near k = (0.36, 0, 0.04)", "band_gap_with_spin_orbit_eV": 1.48, "least_direct_gap_with_spin_orbit_eV": 1.76}, "structure": {"cell": {"a": 18.718, "b": 3.78, "c": 6.798, "beta": 97.67}, "sites": [["Cu", "4i", 0.0428, 0, 0.1708], ["Cu", "4i", 0.294, 0, 0.5576], ["Hf", "4i", 0.3556, 0, 0.9584], ["Se", "4i", 0.2466, 0, 0.215], ["S", "4i", 0.0828, 0, 0.8499], ["S", "4i", 0.4147, 0, 0.6624]], "relaxed_in": "r²SCAN", "starting_structure": "a calculated one from the Open Quantum Materials Database"}, "ground_state": {"method": "r²SCAN", "program": "dft", "energy_above_hull_meV_per_atom": 18, "band_gap_eV": 0.92, "band_gap_with_spin_orbit_eV": 0.9, "magnetic_order": "none"}, "run_times": {"this_property": ["HSE06 single point with band energies, 2 runs (12 atoms): 26 s (25 k-points, bands at 2 k-points) and 69 s (80 k-points, bands at 6 k-points) on 16 vCPUs (AMD EPYC).", "HSE06+SOC single point with band energies (12 atoms, 25 k-points, bands at 2 k-points): 1.7 min on 32 vCPUs (AMD EPYC).", "Together these used 80 vCPU-minutes."]}}